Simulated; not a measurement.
{"formula": "C8H22Al2F2N2O8P2", "space_group": "P-1", "property": "effective masses", "method": {"name": "r²SCAN+rVV10 without spin–orbit coupling or phonons, as the bare bands' conductivity masses, averaged over each edge's carriers at 300 K", "program": "The DFT code and BoltzTraP2 26.3.1", "known_error": "We have no test on bands as narrow as its holes', whose masses depend strongly on the functional, and whose real carriers often hop as small polarons, while in our tests the electrons' masses of 12 semiconductors were 8% off HSE06's."}, "notes": ["A carrier's mass is the harmonic mean over directions.", "The distance to the next band is the least at one k-point, among the states within 0.1 eV of the edge.", "A density-of-states mass gives the effective density of states at 300 K, and can lie under the conductivity mass where a band isn't parabolic.", "Values are capped at 50 mₑ. A heavier mass is only rough, and the interpolation's noise can make it far too light.", "Coordinates of k are in the reciprocal axes of the conventional cell.", "The remaining notes are on the crystal's structure and ground state.", "The gap in r²SCAN+rVV10 is typically 20 to 30% too narrow, by our tests."], "structure": {"cell": {"a": 4.975, "b": 9.104, "c": 10.513, "alpha": 64.81, "beta": 85.12, "gamma": 77.54}, "sites": [["N", "2i", 0.0476, 0.3635, 0.1926], ["H", "2i", 0.1058, 0.7023, 0.7986], ["H", "2i", -0.0358, 0.1468, 0.4624], ["H", "2i", 0.138, 0.5941, 0.0589], ["H", "2i", 0.1743, 0.2183, 0.5413], ["H", "2i", 0.1958, 0.5169, 0.5449], ["H", "2i", 0.2181, 0.413, 0.929], ["H", "2i", 0.2311, 0.4499, 0.3107], ["H", "2i", 0.2403, 0.2967, 0.1816], ["H", "2i", 0.2342, 0.3872, 0.7258], ["H", "2i", 0.3195, 0.1374, 0.4186], ["H", "2i", 0.3756, 0.5698, 0.6505], ["Al", "2i", 0.2938, 0.8835, 0.1769], ["C", "2i", 0.0114, 0.48, 0.9363], ["C", "2i", 0.0644, 0.3831, 0.3269], ["C", "2i", 0.1362, 0.2105, 0.4441], ["C", "2i", 0.2013, 0.5156, 0.6486], ["P", "2i", 0.2981, 0.8983, 0.8746], ["O", "2i", 0.0186, 0.0513, 0.1413], ["O", "2i", 0.3701, 0.8353, 0.032], ["O", "2i", 0.4031, 0.7628, 0.8262], ["O", "2i", 0.4202, 0.0545, 0.7903], ["F", "2i", 0.23, 0.715, 0.3131]], "relaxed_in": "r²SCAN+rVV10", "starting_structure": "a measured one from the Crystallography Open Database"}, "values": {"electron_mass_mₑ": 1.1, "electron_masses_by_direction_mₑ": {"normal to the bc plane": 0.74, "along c": 1.0, "at 10° from the normal to the ac plane": 2.1}, "electron_density_of_states_mass_mₑ": 1.1, "effective_density_of_conduction_states_at_300_K_per_cm3": 3e+19, "conduction_bottom_at": "Γ", "distance_to_the_next_conduction_band_eV": 0.86, "hole_mass_mₑ": 20, "hole_masses_by_direction_mₑ": {"at 14° from a": 8.4, "at 9° from [1−10]": 38, "at 7° from the normal to the ab plane": "over 50"}, "hole_density_of_states_mass_mₑ": 12, "effective_density_of_valence_states_at_300_K_per_cm3": 9.9e+20, "valence_top_at": "zone-boundary point k = (0, 0, 0.5)", "distance_to_the_next_valence_band_eV": 0.01}, "ground_state": {"method": "r²SCAN+rVV10", "program": "dft", "energy_above_hull_meV_per_atom": 66, "magnetic_order": "none"}, "notes_on_the_results": {"notes": ["Holes, whose edge lies at the zone-boundary point k = (0, 0, 0.5): 8.45 mₑ at 14° from a, 37.9 at 9° from [1−10] and 240 at 7° from the normal to the ab plane, with a harmonic mean of 20.2. Their density-of-states mass, with all bands and valleys, is 11.6 mₑ. At the edge's own wavevector, the next band lies 0.10 eV lower. Among the states within 0.1 eV of the edge, that vertical distance falls to about 0.01 eV.", "The remaining notes are on the crystal's structure and ground state.", "Its volume ends 5% smaller than in the measured structure from which it began. The calculation leaves out thermal and zero-point expansion."]}, "run_times": {"this_property": ["r²SCAN+rVV10 single point with band energies, 5 runs (46 atoms, 30 k-points): from 19 s (bands at 86 k-points) to 33 s (bands at 320 k-points) on 16 vCPUs (AMD EPYC), summing to 2.2 min.", "BoltzTraP2, band interpolation and Boltzmann transport (46 atoms, 5 bands, 543 irreducible k-points): 9 s on 4 vCPUs (AMD EPYC).", "Together these used 36 vCPU-minutes."]}}